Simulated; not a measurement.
{"material": "amorphous Sb₂₉Ge₁₄Te₅₇", "family": "selector and phase-change alloys", "design": {"base": "Te", "second": "Ge", "second_percent": 14, "third": "Sb", "third_percent": 29, "fourth": null, "fourth_percent": 0}, "nominal_atomic_percent": {"Ge": 14.0, "Sb": 29.0, "Te": 57.0}, "method": "One cell of this glass, which learned potentials quenched from the melt and DFT then relaxed. One cell's values scatter about the glass's. The melts were cooled under a load, which was chosen to bring six trial glasses near their measured densities. So fast a quench leaves more disorder than a real glass has, and the composition may really crystallise or unmix. VASP then calculated the cells in r²SCAN+rVV10 at one k-point, without spin. A cell counts as relaxed if no force is over 0.15 eV/Å. A learned potential proposes how the ions follow a strain or a field, and directions in which it slides are pinned. That can leave one cell's modulus a fifth too high. The moduli are Voigt's averages, an upper bound. Neighbours are counted within 0.4 Å of the sum of their covalent radii but not across four-membered rings, and their means are over the atoms. The mean bond length averages each kind of bond's median. The formation energy is from the elements' crystals and molecules, whose runs had their own cutoff and k-meshes, with no correction. The electrons' responses are plain r²SCAN's. The spectrum is of independent electrons on a finer mesh, with the empty bands raised by HSE06's shift. Tauc's line is fitted where α is 100,000 to 400,000 per cm. The index is at 1550 nm, from that spectrum alone. The index leaves out the defects' absorption, below the Tauc gap or under 0.25 eV in r²SCAN. A nearly gapless cell's index can be a fifth from the others'.", "check_against_measurements": {"summary": "Against measurements on chalcogenide films and glasses, this method's mean error, and its root-mean-square error in a change, were: density 3% low and 4% (32 cases, and 1 with no value); Young's modulus 14% low and 20% (32 cases); index 7% high and 11% (18 cases); dielectric constant κ 4% high and 24% (8 cases, and 2 with no value); Tauc gap 22% low and 29% (27 cases). Over amorphous materials of all sorts, they were 1% high and 2% for 50 bond lengths, and 1% high and 13% for 53 coordination numbers. Between like materials the Tauc gap did no better than predicting no change. There were too few cases to judge dielectric constant κ. No formation energy or thermal conductivity was compared.", "properties": {"density": {"bar": "met", "least_change_taken_as_resolved": "10%"}, "Young's modulus": {"bar": "missed, with an error in a change of 20%, against a bar of 13% and 44% for predicting no change", "least_change_taken_as_resolved": "22%"}, "refractive index": {"bar": "missed, with an error in a change of 11%, against a bar of 3.5% and 22% for predicting no change", "least_change_taken_as_resolved": "13%"}, "mean bond length": {"bar": "missed, with an error in a change of 2.7% among films, against a bar of 2% and 22% for predicting no change", "least_change_taken_as_resolved": "4%"}, "mean coordination number": {"bar": "missed, with an error in a change of 13% (15% among films), against a bar of 10% and 69% for predicting no change", "least_change_taken_as_resolved": "17%"}}, "failed": {"Tauc gap, between like materials": "an error in a change of 29%, against a bar of 9% and 24% for predicting no change"}}, "atoms_in_the_cell": {"Ge": 14, "Sb": 30, "Te": 58}, "density_g_per_cm3": 5.682, "youngs_modulus_gpa": 21.722, "mean_coordination": 2.686, "mean_bond_length_angstrom": 2.834, "formation_energy_ev_per_atom": 0.023, "refractive_index": 4.731, "tauc_gap_ev": 0.724, "bulk_modulus_gpa": 17.7, "shear_modulus_gpa": 8.384, "hse06_gap_between_levels_at_gamma_ev": 0.909, "failures": ["It gave no response to a field. The electrons didn't reach self-consistency."], "structure_from_the_learned_potential": {"cubic_cell_side_angstrom": 14.999, "positions_angstrom": {"Ge": [[1.935, 2.687, 3.095], [13.326, 7.137, 14.361], [2.211, 12.399, 0.53], [6.739, 14.281, 10.214], [13.111, 0.965, 13.372], [3.847, 4.552, 14.761], [0.998, 10.298, 8.792], [4.666, 7.016, 9.384], [7.359, 5.379, 7.181], [1.239, 4.707, 14.458], [4.93, 1.205, 5.002], [1.934, 6.445, 5.111], [3.459, 14.212, 1.686], [7.25, 6.609, 14.624]], "Sb": [[3.603, 1.107, 14.831], [1.857, 14.053, 9.328], [10.998, 7.559, 10.178], [4.895, 9.093, 6.346], [7.629, 3.288, 12.731], [9.671, 8.715, 4.162], [14.323, 0.066, 2.839], [1.346, 9.183, 3.001], [10.205, 0.581, 10.449], [12.129, 10.726, 6.642], [9.333, 0.33, 0.054], [10.09, 9.647, 13.386], [6.032, 13.676, 4.757], [13.843, 5.102, 2.943], [9.236, 11.32, 9.478], [11.259, 4.38, 6.915], [2.826, 3.021, 8.006], [8.35, 0.826, 6.784], [13.335, 0.929, 8.88], [12.835, 13.73, 4.951], [5.657, 9.39, 2.721], [10.415, 5.731, 1.54], [8.111, 1.411, 2.466], [11.987, 12.825, 0.446], [10.646, 6.858, 12.95], [1.572, 7.441, 11.546], [5.82, 12.263, 13.692], [4.991, 11.051, 9.842], [13.743, 4.382, 11.306], [14.682, 11.683, 12.275]], "Te": [[10.649, 12.989, 7.707], [12.455, 10.138, 14.797], [9.176, 5.939, 4.116], [5.407, 4.549, 8.939], [2.59, 14.804, 4.043], [10.586, 2.838, 3.037], [1.582, 5.433, 2.367], [11.089, 1.567, 6.603], [7.712, 1.828, 9.777], [0.146, 11.441, 1.766], [0.977, 2.008, 0.331], [14.464, 2.31, 4.518], [4.45, 13.546, 11.456], [13.314, 4.474, 14.568], [10.306, 8.589, 6.919], [1.564, 4.483, 11.572], [7.806, 6.559, 12.06], [6.71, 8.41, 8.543], [12.158, 13.521, 12.687], [0.988, 7.78, 14.285], [11.665, 11.381, 3.9], [2.636, 7.736, 7.864], [2.924, 11.94, 7.721], [6.892, 0.683, 13.685], [13.012, 7.685, 2.026], [13.688, 3.716, 8.385], [6.891, 10.248, 12.077], [0.237, 12.394, 5.749], [14.959, 9.584, 5.482], [4.837, 3.619, 12.482], [1.101, 13.775, 13.589], [14.231, 6.208, 5.573], [8.791, 13.238, 11.614], [13.741, 7.078, 10.01], [8.025, 4.256, 0.518], [8.781, 8.341, 0.903], [4.798, 6.952, 0.369], [7.335, 3.109, 5.545], [3.191, 4.004, 5.408], [9.204, 12.578, 0.738], [3.776, 10.532, 14.619], [7.405, 10.368, 4.781], [4.508, 0.777, 7.678], [9.369, 4.711, 8.999], [10.963, 2.425, 12.427], [4.401, 7.456, 11.906], [4.709, 2.916, 1.695], [0.749, 0.64, 7.237], [12.204, 1.27, 1.334], [3.496, 10.844, 3.892], [5.943, 13.51, 1.942], [5.187, 7.094, 4.354], [11.669, 10.304, 10.807], [6.737, 12.61, 8.102], [2.125, 10.424, 11.253], [14.368, 12.647, 9.591], [14.847, 1.3, 11.301], [8.817, 14.302, 4.294]]}}, "structure_relaxed_by_dft": {"cubic_cell_side_angstrom": 15.222, "positions_angstrom": {"Ge": [[2.057, 2.737, 3.045], [13.637, 7.458, 14.535], [2.346, 12.563, 0.485], [6.771, 14.527, 9.897], [13.368, 0.866, 13.526], [3.907, 4.573, 14.859], [0.958, 10.584, 8.914], [4.795, 7.09, 9.341], [7.619, 5.495, 7.112], [1.248, 4.776, 14.687], [4.892, 0.726, 5.15], [2.236, 6.364, 5.156], [3.525, 14.428, 1.67], [7.309, 6.698, 14.94]], "Sb": [[3.707, 1.119, 14.981], [1.796, 14.378, 9.607], [11.057, 7.78, 10.379], [5.183, 9.21, 6.403], [7.723, 3.169, 13.088], [10.03, 8.925, 4.074], [14.523, 0.185, 2.872], [1.134, 9.246, 2.96], [10.152, 0.84, 10.477], [12.302, 11.02, 6.767], [9.044, 0.705, 0.773], [9.96, 9.979, 13.699], [5.81, 13.28, 5.261], [14.319, 5.292, 3.032], [9.411, 11.566, 9.603], [11.68, 4.451, 6.743], [3.121, 3.141, 8.081], [8.667, 1.12, 6.873], [13.503, 1.066, 8.908], [13.276, 14.023, 5.142], [5.62, 9.275, 2.741], [10.578, 5.654, 1.653], [7.045, 0.839, 2.972], [12.125, 13.168, 0.393], [10.635, 7.18, 13.198], [1.619, 7.548, 11.699], [6.11, 12.281, 13.746], [4.885, 11.18, 9.932], [13.825, 4.488, 11.6], [14.887, 11.86, 12.566]], "Te": [[10.863, 13.297, 7.87], [12.267, 10.376, 0.123], [9.397, 6.189, 4.207], [5.59, 4.603, 8.913], [2.501, 15.058, 3.987], [11.144, 3.289, 3.175], [1.874, 5.625, 2.434], [11.423, 1.592, 6.252], [7.593, 2.078, 10.392], [0.243, 11.581, 1.664], [1.073, 2.076, 0.355], [14.893, 2.417, 4.505], [4.703, 13.625, 11.557], [13.473, 4.689, 14.561], [10.473, 8.867, 6.877], [1.456, 4.574, 11.83], [7.994, 6.446, 12.413], [7.014, 8.235, 8.566], [12.364, 13.656, 12.829], [1.086, 7.996, 14.454], [11.885, 11.813, 4.071], [2.837, 8.02, 7.862], [2.937, 12.28, 7.97], [7.074, 0.517, 14.011], [13.522, 7.887, 2.052], [13.92, 3.82, 8.414], [7.099, 10.374, 11.97], [0.382, 12.455, 5.813], [15.11, 9.679, 5.507], [4.964, 3.646, 12.626], [1.166, 13.956, 13.793], [14.559, 6.408, 5.631], [8.871, 13.644, 11.524], [13.807, 7.232, 10.516], [8.086, 4.465, 0.92], [8.441, 8.775, 0.801], [4.792, 7.0, 0.197], [7.458, 3.106, 5.375], [3.463, 3.888, 5.446], [9.36, 13.104, 0.818], [3.946, 10.7, 14.79], [7.585, 10.393, 4.548], [4.533, 0.673, 7.84], [9.72, 4.721, 8.767], [11.071, 2.197, 12.732], [4.458, 7.498, 11.864], [4.923, 2.944, 1.568], [0.7, 0.616, 7.419], [12.17, 1.222, 1.582], [3.52, 10.751, 4.095], [5.923, 13.47, 2.203], [5.294, 7.038, 4.537], [11.759, 10.485, 11.06], [6.831, 12.303, 8.043], [2.098, 10.569, 11.383], [14.59, 12.832, 9.876], [15.001, 1.336, 11.38], [8.524, 14.29, 4.833]]}}, "run_times": ["melt and quench on a learned NEP in LAMMPS, and an anneal on PET-MAD-S 1.6, 6 runs (98 to 102 atoms): 1,536 to 1,725 s each on 4 vCPUs (AMD EPYC).", "r²SCAN+rVV10 relaxation in VASP, 6 runs (98 to 102 atoms): 1,026 to 2,448 s each on 16 vCPUs (AMD EPYC).", "a step, with no result, 4 runs: 119 to 12,245 s each on 16 vCPUs (AMD EPYC, Intel Xeon).", "r²SCAN+rVV10 elastic constants in VASP, 6 runs (98 to 102 atoms): 863 to 2,704 s each on 16 vCPUs (AMD EPYC, Intel Xeon).", "HSE06 levels in VASP, 4 runs (98 to 102 atoms): 178 to 293 s each on 16 vCPUs (AMD EPYC).", "r²SCAN optical spectrum in VASP, 4 runs (98 to 102 atoms): 657 to 872 s each on 16 vCPUs (AMD EPYC)."]}